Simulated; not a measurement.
{"formula": "CoRh2Ir2", "space_group": "Immm", "property": "Mössbauer parameters", "of": {"nucleus": "193Ir"}, "method": {"name": "r²SCAN", "program": "dft", "known_error": "These runs use the DFT code's usual PAW data, as the ground state did."}, "notes": ["The hyperfine field rests on the calculated magnetic order, leaves out its orbital and dipolar parts, which can be as large, and isn't given as a value. It has hardly been tested at this nucleus, and may be several times off.", "Spin–orbit coupling is left out, which can move the gradients at and beside Ir. In our tests it moved some heavy elements' by next to nothing, and Bi's in Bi₂Se₃ by over half.", "The gradients are those of the magnetic state, whose order, uneven filling of the orbitals or slight distortion can give a site a gradient or an asymmetry that the structure's symmetry forbids.", "The remaining notes are on the crystal's structure and ground state.", "r²SCAN puts the magnetic metals Cr, Fe and Co too low in energy beside many of their compounds, so one that has been made can seem unstable, most of all where that element is among its competing phases.", "r²SCAN can give a metal moments that are too large, or that the real one lacks, and can choose the wrong order."], "values": {"sites": {"Ir": {"isomer_shift_mm_per_s": 0.7, "quadrupole_splitting_mm_per_s": -0.99, "Vzz_1e21_V_per_m2": -6.17, "asymmetry": 0.48, "Vzz_axis": "along a (towards a neighbouring Ir)", "contact_hyperfine_field_T": null}}}, "structure": {"cell": {"a": 2.68, "b": 3.749, "c": 13.348}, "sites": [["Co", "2a", 0, 0, 0], ["Rh", "4i", 0, 0, 0.1976], ["Ir", "4i", 0, 0, 0.4036]], "relaxed_in": "r²SCAN", "starting_structure": "a calculated one from the Alexandria database"}, "ground_state": {"method": "r²SCAN", "program": "dft", "energy_above_hull_meV_per_atom": 43, "magnetic_order": "antiferromagnetic"}, "notes_on_the_results": {"notes": ["The parameters are for atoms at rest. Velocities are for the γ ray of 73 keV. The splitting has the sign of eQVzz, for the ground level's tabulated quadrupole moment Q of +751 mb (Stone, IAEA, INDC(NDS)-0833, 2021).", "At Ir the calculation gives a contact hyperfine field of size 29.6 T.", "By Löwdin's projections in the DFT code, Ir's d orbitals hold 7.89 electrons, and dxy + dx²−y² − (dxz + dyz)/2 − dz² is −0.01, with z along the axis of Vzz. These counts move charge from anions to cations, so they compare only between sites with like neighbours, and to about 0.03 electron. A positive imbalance makes Vzz more positive, but uneven p orbitals, which aren't counted, often outweigh it.", "The isomer shift is against Ir metal, from the density at the nucleus by a straight line that is fitted to the measured shifts of 7 sites. So few sites make the known error itself unsure, and five of them are complex ions, which we calculated in salts of our own choice."]}, "run_times": {"this_property": ["r²SCAN single point with electric field gradients (10 atoms, 3,000 k-points, spin-polarised): 61 s on 16 vCPUs (Intel Xeon).", "r²SCAN single point with electric field gradients on a coarser k-mesh as a check (10 atoms, 1,440 k-points, spin-polarised): 75 s on 16 vCPUs (Intel Xeon).", "r²SCAN single point (10 atoms, 640 k-points, spin-polarised): 47 s on 16 vCPUs (AMD EPYC).", "Together these used 49 vCPU-minutes."]}}